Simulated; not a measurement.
{"formula": "YPtP", "space_group": "P6_3/mmc", "property": "relaxed structure and formation energy", "method": {"name": "r²SCAN", "program": "our DFT code", "known_error": "On compounds other than oxides and halides in our tests, it missed measured formation enthalpies by 0.06 eV per atom and volumes by 1.6% on average. Its competing phases and elements may have used any of our builds. Put on one zero, their energies agreed within 0.13 meV per atom in nine of ten, but about one magnetic run in fifty ended in another state."}, "notes": ["A learned potential took the relaxation's first steps, and DFT finished it. No distortion of lower symmetry was looked for, except any that an order of spins or orbitals brings, so the crystal may be unstable against one.", "The values with spin–orbit coupling rest on a further run, with no atom moved. All the others leave it out. In our tests on six compounds, our DFT code and VASP differed by 0.01 eV per atom on average in the coupling's effect on the formation energy.", "The hull is built from a list of measured and predicted phases of these elements, in the same method. Most of those were relaxed by a learned potential and then loosely by DFT, which in a few left the potential's cell as it was.", "In our tests the cohesive energies of 22 transition metals missed by 0.4 eV per atom on average, and a compound carries its elements' errors in proportion.", "The states at the Fermi level are averaged over about 0.1 eV.", "The formation energy is relative to hcp Y (ferromagnetic in r²SCAN, unlike the real metal; the moments lower that metal by about 40 meV per Y atom), fcc Pt and black P (measured enthalpies usually start from red P or else from white P, which lies higher)."], "structure": {"cell": {"a": 4.098, "c": 7.847}, "sites": [["Y", "2a", 0, 0, 0], ["Pt", "2c", "1/3", "2/3", 0.25], ["P", "2d", "1/3", "2/3", 0.75]], "relaxed_in": "r²SCAN", "before_relaxation": {"source": "a calculated one from the Alexandria database", "space_group": "P6_3/mmc", "cell": {"a": 4.12, "c": 7.87}, "sites": [["Y", "2a", 0, 0, 0], ["Pt", "2c", "1/3", "2/3", 0.25], ["P", "2d", "1/3", "2/3", 0.75]]}}, "values": {"formation_energy_eV_per_atom": -1.509, "energy_above_hull_meV_per_atom": 9, "cohesive_energy_eV_per_atom": 5.9, "band_gap_eV": 0.0, "states_at_fermi_level_per_eV_per_atom": 0.42, "unenhanced_sommerfeld_coefficient_mJ_per_K2_per_mol_of_atoms": 0.99, "density_g_per_cm3": 9.17, "volume_Å3_per_atom": 19.02, "magnetic_order": "none", "formation_energy_with_spin_orbit_eV_per_atom": -1.497, "band_gap_with_spin_orbit_eV": 0.0, "states_at_fermi_level_with_spin_orbit_per_eV_per_atom": 0.42, "dimensions_of_bonding": 3, "is_polar": false, "nearest_neighbours_Å": {"Pt–P": 2.37, "Y–Pt": 3.07}, "neighbours": {"Y": "6 Pt at 3.07 Å and 6 P at 3.07 Å [YP₆ octahedron, angles 84 to 96°]", "Pt": "3 P at 2.37 Å and 6 Y at 3.07 Å [PtP₃ trigonal plane]", "P": "3 Pt at 2.37 Å and 6 Y at 3.07 Å"}, "shortest_distances_of_other_pairs_Å": {"Y–Y": 3.92}, "lowest_mixture_of_other_formulas": [{"formula": "YPt3P", "space_group": "P4mm", "share_of_atoms": 0.556, "formation_energy_eV_per_atom": -1.109, "structure_is_by_analogy": true}, {"formula": "YP", "space_group": "Fm-3m", "share_of_atoms": 0.444, "formation_energy_eV_per_atom": -1.872, "structure_is_from": "the Materials Project"}], "energy_above_that_mixture_meV_per_atom": -61}, "notes_on_the_results": {"notes": ["Through its 6 P, Y shares faces with 2 Y, edges with 6 Y and 6 Pt, and corners with 12 Y (Y–P–Y 135°) and 6 Pt. Through its 3 P, Pt shares edges with 6 Y, and corners with 6 Y and 6 Pt (Pt–P–Pt 120°).", "The crystal lies 9 meV per atom above another structure of this formula, one from the Materials Project in space group P-6m2. That structure has a formation energy of −1.518 eV per atom and 19.0 Å³ per atom, and is listed with 3 atoms in its primitive cell. On its own mesh of k-points, that structure's gap is zero in r²SCAN. The Materials Project or the COD lists a sample in that space group.", "The relaxed crystal is itself among the listed phases, one built by analogy with a form of LaPtP.", "No lower state came from starting with parallel spins."]}, "run_times": {"relaxation_and_ground_state": ["Our DFT code, r²SCAN single point, 5 runs (6 atoms): from 5 s (405 k-points, light settings) to 10 s (405 k-points, spin-polarised, light settings) on 4 vCPUs (AMD EPYC), summing to 36 s.", "Our DFT code, r²SCAN relaxation (6 atoms, 405 k-points, 4 steps): 7 s on 4 vCPUs (AMD EPYC).", "Our DFT code, r²SCAN relaxation (6 atoms, 1,008 k-points, 4 steps): 7 s on 16 vCPUs (AMD EPYC).", "Our DFT code, r²SCAN single point with band energies (6 atoms, 500 k-points, bands at 168 k-points): 12 s on 4 vCPUs (AMD EPYC).", "Our DFT code, r²SCAN single point with density of states (6 atoms, 196 k-points, 1,568-point k-mesh for the density of states): 10 s on 4 vCPUs (AMD EPYC).", "Our DFT code, r²SCAN+SOC single point with density of states (6 atoms, 196 k-points, 1,568-point k-mesh for the density of states): 11 s on 16 vCPUs (AMD EPYC).", "Together these used 9.1 vCPU-minutes."]}}